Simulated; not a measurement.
{"formula": "Tl2TeS8", "space_group": "P-1", "property": "effective masses", "method": {"name": "r²SCAN+rVV10 without spin–orbit coupling or phonons, as the bare bands' conductivity masses, averaged over each edge's carriers at 300 K", "program": "The DFT code and BoltzTraP2 26.3.1", "known_error": "In our tests against HSE06 with spin–orbit coupling, r²SCAN's mean masses were 8% off for the electrons of 12 semiconductors and 13% off for the holes of nine, which were mostly too light."}, "notes": ["A carrier's mass is the harmonic mean over directions.", "The distance to the next band is the least at one k-point, among the states within 0.1 eV of the edge.", "Spin–orbit coupling on its heavy atoms can change the masses markedly.", "Coordinates of k are in the reciprocal axes of the conventional cell.", "The remaining notes are on the crystal's structure and ground state.", "The gap in r²SCAN+rVV10 is typically 20 to 30% too narrow, by our tests."], "caution": "Some of these results are doubtful; see the notes after them.", "structure": {"cell": {"a": 6.235, "b": 5.963, "c": 9.079, "alpha": 86.11, "beta": 105.93, "gamma": 106.52}, "sites": [["Tl", "2i", 0.4066, 0.063, 0.6757], ["Te", "1a", 0, 0, 0], ["S", "2i", 0.0994, 0.0536, 0.3027], ["S", "2i", 0.1897, 0.4187, 0.3089], ["S", "2i", 0.1841, 0.5101, 0.5163], ["S", "2i", 0.4597, 0.1557, 0.0125]], "relaxed_in": "r²SCAN+rVV10", "starting_structure": "a calculated one from the Alexandria database"}, "values": {"electron_mass_mₑ": 1.1, "electron_masses_by_direction_mₑ": {"at 17° from [011]": 0.58, "at 21° from [11−1]": 1.5, "at 21° from a": 2.4}, "electron_density_of_states_mass_mₑ": 2.2, "effective_density_of_conduction_states_at_300_K_per_cm3": 7.9e+19, "conduction_bottom_at": "near k = (−0.15, 0.45, 0.23)", "distance_to_the_next_conduction_band_eV": 0.17, "hole_mass_mₑ": 0.71, "hole_masses_by_direction_mₑ": {"at 3° from a": 0.35, "at 8° from the normal to the ac plane": 0.82, "at 9° from the normal to the ab plane": 6.5}, "hole_density_of_states_mass_mₑ": 1.3, "effective_density_of_valence_states_at_300_K_per_cm3": 3.8e+19, "valence_top_at": "zone-boundary point k = (0.5, −0.5, 0)", "distance_to_the_next_valence_band_eV": 0.51}, "ground_state": {"method": "r²SCAN+rVV10", "program": "dft", "energy_above_hull_meV_per_atom": 86, "magnetic_order": "none"}, "notes_on_the_results": {"notes": ["HSE06 puts the valence top at zone-boundary point k = (0, 0.5, −0.5), so the holes' masses may differ from these.", "The remaining notes are on the crystal's structure and ground state.", "The crystal's strongest bonds, judged by their lengths, formed layers before its relaxation, and now form a three-dimensional network."]}, "run_times": {"this_property": ["r²SCAN+rVV10 single point with band energies, 5 runs (11 atoms, 36 k-points): from 7 s (bands at 86 k-points) to 25 s (bands at 284 k-points) on 16 vCPUs (Intel Xeon), summing to 94 s.", "r²SCAN+rVV10 single point with band energies (11 atoms, 36 k-points, bands at 1 k-point): 10 s on 4 vCPUs (Intel Xeon).", "BoltzTraP2, band interpolation and Boltzmann transport (11 atoms, 4 bands, 591 irreducible k-points): 7 s on 4 vCPUs (Intel Xeon).", "Together these used 26 vCPU-minutes."]}}